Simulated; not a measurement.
{"formula": "MoRu3", "space_group": "Pmmn", "property": "electric field gradients and quadrupole couplings", "method": {"name": "r²SCAN", "program": "dft", "known_error": "In our tests on 74 crystals, 83 quadrupole couplings of various elements lay typically 10% from the measured ones, and within 25% four times in five, though small ones can be far off."}, "notes": ["The gradients are for atoms at rest. Vzz is the tensor's principal value of largest size. A coupling is the size of eQVzz/h, for the isotope's tabulated quadrupole moment Q (Stone, IAEA, INDC(NDS)-0833, 2021). A site's number counts its element's sites in the structure's order."], "caution": "The crystal's structure or ground state is in some doubt; see the notes after the results.", "values": {"sites": {"Mo1": {"Vzz_1e21_V_per_m2": 1.29, "asymmetry": 0.16, "Vzz_axis": "along a (towards a neighbouring Ru)", "isotope": "95Mo", "quadrupole_coupling_size_MHz": 0.688, "highest_NQR_line_MHz": 0.205}, "Mo2": {"Vzz_1e21_V_per_m2": 0.92, "asymmetry": 0.54, "Vzz_axis": "along a (towards a neighbouring Ru)", "isotope": "95Mo", "quadrupole_coupling_size_MHz": 0.491, "highest_NQR_line_MHz": 0.14}, "Ru1": {"Vzz_1e21_V_per_m2": -1.06, "asymmetry": 0.69, "isotope": "101Ru", "quadrupole_coupling_size_MHz": 11.8, "highest_NQR_line_MHz": 3.29}, "Ru2": {"Vzz_1e21_V_per_m2": -2.55, "asymmetry": 0.46, "isotope": "101Ru", "quadrupole_coupling_size_MHz": 28.4, "highest_NQR_line_MHz": 8.21}, "Ru3": {"Vzz_1e21_V_per_m2": 1.2, "asymmetry": 0.58, "isotope": "101Ru", "quadrupole_coupling_size_MHz": 13.4, "highest_NQR_line_MHz": 3.8}, "Ru4": {"Vzz_1e21_V_per_m2": 1.5, "asymmetry": 0.51, "isotope": "101Ru", "quadrupole_coupling_size_MHz": 16.7, "highest_NQR_line_MHz": 4.78}}}, "structure": {"origin_choice": 2, "cell": {"a": 5.44, "b": 13.132, "c": 4.712}, "sites": [["Mo", "2a", 0.25, 0.25, 0.0049], ["Mo", "4e", 0.25, 0.5893, 0.6614], ["Ru", "2b", 0.25, 0.75, 0.0059], ["Ru", "4e", 0.25, 0.0838, 0.3381], ["Ru", "4f", 0.0019, 0.25, 0.4998], ["Ru", "8g", 0.003, 0.0851, 0.8353]], "relaxed_in": "r²SCAN", "starting_structure": "a calculated one from the Alexandria database"}, "ground_state": {"method": "r²SCAN", "program": "dft", "energy_above_hull_meV_per_atom": 61, "magnetic_order": "none"}, "notes_on_the_results": {"notes": ["By Löwdin's projections, Mo1's d orbitals hold 5.17 electrons, and dxy + dx²−y² − (dxz + dyz)/2 − dz² is +0.03, with z along the axis of Vzz; Mo2's d orbitals hold 5.17 electrons, and dxy + dx²−y² − (dxz + dyz)/2 − dz² is +0.04, with z along the axis of Vzz. These counts move charge from anions to cations, so they compare only between sites with like neighbours, and to about 0.03 electron. A positive imbalance makes Vzz more positive, but uneven p orbitals, which aren't counted, often outweigh it.", "At Ru1, Ru2, Ru3 and Ru4, a coarser mesh of k-points may change the gradient by up to a quarter, or by 0.04 × 10²¹ V/m² where it is small.", "The remaining notes are on the crystal's structure and ground state.", "The crystal lies 61 meV per atom above another structure of this formula, one from the Materials Project in space group P6_3/mmc."]}, "run_times": {"this_property": ["r²SCAN single point with electric field gradients, 2 runs (24 atoms): 21 s (288 k-points) and 25 s (560 k-points) on 16 vCPUs (AMD EPYC).", "r²SCAN single point (24 atoms, 288 k-points): 1.7 min on 16 vCPUs (Intel Xeon).", "Together these used 39 vCPU-minutes."]}}